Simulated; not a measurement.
{"property": "XPS core-level shifts at a defect", "host": "tetragonal SrTiO₃", "formula": "SrTiO3", "space_group": "I4/mcm", "defect": "Y on a site of Ti", "symbol": "Y_Ti(-1)", "charge": -1, "series": ["Core-level shifts of the host's atoms around a guest on a site of Ti in tetragonal SrTiO₃"], "method": "Every value is calculated by DFT, and not measured, in the plane-wave PAW program VASP 6.6.1. The cell has 130 sites, on a lattice from r²SCAN in our DFT code, with one mean-value k-point, a cutoff of 410 eV and the PAW files O, Sr_sv, Ti_sv and Y_sv. The start is the lowest state of this charge in an earlier search of many sites, shapes and spins, in r²SCAN and HSE06. Its relaxation is in the meta-GGA r²SCAN, as a closed shell. That state's bonds, charges and core levels are used to choose at most three atoms, within 5.5 Å of the defect. On that structure, r²SCAN, the screened hybrid HSE06 and the GGA PBEsol give each one's binding energy as the difference of two total energies (ΔSCF), without and with a whole core hole. Its electron leaves the cell, the valence electrons relax, and the atoms and the other core electrons are held. The hole has no spin, and there is no spin–orbit coupling. Such an energy holds a constant of the PAW file, so only its shift is given, from a reference in the same supercell. Our own code aligns each cell with the perfect one by its far atoms' core levels, and takes out the potential of a charged defect's images, as Kumagai and Oba's point charges (Phys. Rev. B 89, 195205) in the crystal's calculated static permittivity. Bader charges are from critic2, with the smooth valence density summed in the whole density's basins, so they can differ from all-electron ones. The warm-ups start from neutral atoms' density, which in a charged cell draws a harmless warning from VASP's mixer (BRMIX).", "definitions": "A positive shift is to a higher binding energy. It's that between two peaks of one sample, with one Fermi level, in the limit of few defects. A defect that moves the Fermi level also moves all the peaks together, which isn't counted. A charged defect's own potential is counted, with no screening by free carriers or by a nearby defect of the other sign. The initial-state part is from the Kohn–Sham core level in the ground state, and the screening part is the rest, which is negative where the electrons screen the hole better than at the reference. The final state is the one that an SCF with a closed shell reached, and there are no satellites, widths or intensities. Few atoms lie beside a dilute defect, so a shift doesn't show that its peak could be seen. A small v is a vacancy.", "lab_check": "This method missed its lab check, whose mark was a mean miss of 25%. On 36 shifts of a host's atom with one or two known bonds changed, r²SCAN's mean miss was 0.63 eV, or 56% of the measured shifts' mean size (59% in HSE06 and 52% in PBEsol). Of the 34 that were measured at 0.3 eV or more, it gave 33 the right sign and 1 almost no shift, but it gave the smaller shift of Si–H in silicon the wrong sign. All are lines of O, C, Si, Ge or As, so no metal's line was checked, and none was measured at a lone defect in a bulk crystal. They are of the same bond at a surface, at an interface or in a film, where its strain, screening and charge differ. Our shift was too large in 13 of the 14 where our defect was charged (mostly O–H), and too small in 15 of the 22 where it was neutral. On 6 shifts between two forms of a guest, mostly in heavily doped or implanted samples, r²SCAN's mean miss was 2.55 eV (89%), with every sign right. Most of that miss is from two shifts in SiO₂ between forms of opposite charge, which it made about 2.5 times too large.", "known_error": "In our tests in r²SCAN, a cell about twice as large moved 35 shifts at 16 charged defects by a mean 0.02 eV (1.5% of their mean size) and at most 0.08, and 12 shifts at 6 neutral ones by a mean 0.04 eV (6%) and at most 0.15, at a deep defect in silicon. A cutoff of 600 eV with harder PAW files for the light elements moved 20 shifts by a mean 0.01 eV (0.7%). Like atoms' core levels in the perfect cells differ by up to 0.04 eV, and mostly by under 0.01, so a shift of under 0.1 eV means little. Searching 47 defects again, with three times the random moves, found a state that was over 0.1 eV lower at 5 of their 154 stable charges (3%), all in oxides.", "notes": ["Y's own line isn't given, as this defect is the reference for Y's other forms in this crystal."], "lines": [{"line": "O 1s", "atom": "O3", "which": "the O whose bonds the defect changes most, or one of several such, which is on or near a site of its own, 2.1 Å from the nearest part of the defect", "neighbours_in_r²SCAN": "1 Ti at 1.85 Å, 1 Y at 2.14 Å and 4 Sr at 2.55 to 3.13 Å", "Bader_charge_in_r²SCAN_e": -1.33, "against": "the line of O on the same kind of site in the perfect crystal", "shift_eV": {"r²SCAN": -0.06, "HSE06": -0.1, "PBEsol": -0.05}, "shift_from_the_mean_line_of_all_its_sites_eV": {"r²SCAN": -0.05, "HSE06": -0.09, "PBEsol": -0.04}, "agreement_between_methods": "The three methods agree that it's within 0.1 eV of zero. They span 0.05 eV.", "parts_in_r²SCAN_eV": {"initial_state": -0.23, "screening": 0.17}, "alignment_and_images_included_in_r²SCAN_eV": 0.01, "reference_sites_in_r²SCAN": [{"share": 0.67, "neighbours": "2 Ti at 1.96 Å and 4 Sr at 2.67 to 2.85 Å", "Bader_charge_e": -1.31, "shift_from_the_mean_eV": 0.0}, {"is_this_atom's": true, "share": 0.33, "neighbours": "2 Ti at 1.96 Å and 4 Sr at 2.76 Å", "Bader_charge_e": -1.31, "shift_from_the_mean_eV": 0.01}]}, {"line": "Sr 3d", "atom": "Sr9", "which": "the Sr whose bonds the defect changes most, or one of several such, which is on or near a site of its own, 3.4 Å from the nearest part of the defect", "neighbours_in_r²SCAN": "12 O at 2.60 to 2.99 Å", "Bader_charge_in_r²SCAN_e": 1.62, "against": "the line of Sr in the perfect crystal", "shift_eV": {"r²SCAN": 0.12, "HSE06": 0.13, "PBEsol": 0.12}, "agreement_between_methods": "The three methods agree on the sign. They span 0.01 eV, or 8% of their mean size.", "parts_in_r²SCAN_eV": {"initial_state": 0.14, "screening": -0.02}, "alignment_and_images_included_in_r²SCAN_eV": 0.02, "reference_sites_in_r²SCAN": [{"neighbours": "12 O at 2.67 to 2.85 Å", "Bader_charge_e": 1.63}]}, {"line": "Ti 2p", "atom": "Ti18", "which": "of the Ti at and around the defect, the one with the largest initial-state shift, which is on or near a site of its own, 3.9 Å from the nearest part of the defect", "neighbours_in_r²SCAN": "6 O at 1.85 to 2.01 Å", "Bader_charge_in_r²SCAN_e": 2.29, "against": "the line of Ti in the perfect crystal", "shift_eV": {"r²SCAN": -0.08, "HSE06": -0.11, "PBEsol": -0.06}, "agreement_between_methods": "The three methods don't settle the sign, as at least one is within 0.1 eV of zero. They span 0.05 eV.", "parts_in_r²SCAN_eV": {"initial_state": -0.17, "screening": 0.09}, "alignment_and_images_included_in_r²SCAN_eV": 0.02, "reference_sites_in_r²SCAN": [{"neighbours": "6 O at 1.96 Å", "Bader_charge_e": 2.29}]}], "structure_in_r²SCAN": {"shape": "One Y lies on a 6-fold site of Ti, with 6 O at 2.14 to 2.15 Å.", "largest_force_eV_per_Å": 0.03, "triplet_above_the_closed_shell_at_this_structure_and_k_point_eV": 2.75, "nearest_and_most_shifted_atoms": {"columns": "atom, x, y and z (Å from the defect's middle), Bader charge (e), and initial-state shift (eV; O 1s, Sr 3d and Ti 2p) from its own site in the perfect crystal, or for one of the defect's own atoms from its reference", "rows": ["Y1 0.000 0.000 0.000 +2.15 –", "O2 -1.301 1.694 -0.150 -1.33 -0.23", "O3 -0.291 -0.106 2.120 -1.33 -0.23", "O4 1.277 -1.716 0.128 -1.32 -0.23", "O5 1.679 1.315 0.236 -1.32 -0.21", "O6 0.292 0.084 -2.125 -1.32 -0.22", "O7 -1.666 -1.329 -0.277 -1.32 -0.21", "Sr8 0.001 -2.798 -1.982 +1.62 +0.11", "Sr9 -0.005 2.815 1.981 +1.62 +0.14", "Sr10 0.002 -2.806 2.028 +1.61 -0.01", "Sr11 0.001 2.815 -2.021 +1.61 +0.02", "Sr12 2.838 0.018 -1.999 +1.61 +0.02", "Sr13 -2.837 0.000 2.004 +1.61 +0.03", "Sr14 -2.833 0.040 -2.021 +1.61 -0.01", "Sr15 2.834 -0.022 2.024 +1.61 +0.00", "Ti16 -2.786 -2.757 0.002 +2.29 -0.14", "Ti17 2.783 -2.766 -0.002 +2.29 -0.17", "Ti18 0.001 0.021 3.939 +2.29 -0.17"]}, "primitive_cell_Å": ["-5.5178 0.0000 0.0000", "0.0000 -5.5178 0.0000", "2.7589 2.7589 3.9129"], "supercell_matrix": [[-2, 1, 0], [-1, -1, 1], [2, 1, 3]], "nearest_image_Å": 12.3}, "run_times": ["r²SCAN relaxation in VASP, with core levels and a triplet's single point (130 atoms): 1,354 s on 16 vCPUs (Intel Xeon).", "r²SCAN relaxation of the perfect cell in VASP, with core levels and Bader charges (130 atoms): 259 s on 16 vCPUs (AMD EPYC).", "r²SCAN single point in VASP, and its Bader charges in critic2, 2 runs (130 atoms): 252 to 336 s each on 16 vCPUs (AMD EPYC, Intel Xeon).", "r²SCAN single points without a core hole and with each, in VASP, from a semilocal warm-up, 4 runs (130 atoms): 279 to 1,080 s each on 16 vCPUs (AMD EPYC, Intel Xeon).", "HSE06 single point without a core hole, in VASP, from a semilocal warm-up, 2 runs (130 atoms): 1,361 to 1,367 s each on 16 vCPUs (AMD EPYC).", "HSE06 single point with a core hole, in VASP, from a semilocal warm-up, 7 runs (130 atoms): 908 to 1,790 s each on 16 vCPUs (AMD EPYC, Intel Xeon).", "PBEsol single points without a core hole and with each, in VASP, from a semilocal warm-up, 4 runs (130 atoms): 173 to 674 s each on 16 vCPUs (AMD EPYC).", "PBEsol single point without a core hole, in VASP, from a semilocal warm-up (130 atoms): 203 s on 16 vCPUs (AMD EPYC)."]}